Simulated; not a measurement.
{"formula": "PaOAt3", "space_group": "C2/m", "property": "relaxed structure and formation energy", "method": {"name": "r²SCAN+rVV10", "program": "dft", "known_error": "On compounds of Pa to Cm in our tests, with or without rVV10, it missed over 50 measured formation enthalpies by 0.07 to 0.08 eV per atom and 147 volumes by 2.2% on average."}, "notes": ["The values with spin–orbit coupling rest on a further run, with no atom moved. All the others leave it out. With Pa to Cm we haven't tested the coupling's effect on the formation energy against measurement, and it can differ much between functionals and between programs.", "The hull is built from a list of measured and predicted phases of these elements, in the same method. Most of those were relaxed by a learned potential and then loosely by DFT, which in a few left the potential's cell as it was.", "A label such as At1 counts that element's sites, in the structure's order.", "Our list of phases has no other structure of this formula, so none was compared.", "Nearly all the compounds of At from which the hull is built are copies of like elements' compounds, so a missing competing phase is likelier than usual.", "Few compounds of Pa have been made, so a missing competing phase is likelier than usual.", "Spin–orbit coupling, left out unless a result names it, is strong in At. In our r²SCAN tests it raised four astatides' formation energies by 0.2 eV per At atom, lowered KAtF₄'s by as much, and narrowed the astatides' gaps by up to 0.9 eV.", "Its two gaps alone don't show whether spin–orbit coupling has inverted the bands.", "With spin–orbit coupling a gap in r²SCAN+rVV10 is usually too narrow, unless the bands are inverted, so it needn't be nearer the real one than the gap without."], "caution": "Some of these results are doubtful; see the notes after them.", "structure": {"cell": {"a": 19.34, "b": 4.127, "c": 10.452, "beta": 118.75}, "sites": [["Pa", "4i", 0.1968, 0, 0.3321], ["O", "4i", 0.2767, 0, 0.5778], ["At", "4i", 0.0412, 0, 0.3315], ["At", "4i", 0.3333, 0, 0.2717], ["At", "4i", 0.3848, 0, 0.9404]], "relaxed_in": "r²SCAN+rVV10", "before_relaxation": {"source": "a guess, made by putting other elements into another crystal's structure, with its cell estimated from like compounds, by learned potentials and a fit to DFT's volumes", "space_group": "C2/m", "cell": {"a": 19.827, "b": 4.14, "c": 10.99, "beta": 118.05}, "sites": [["Pa", "4i", 0.2019, 0, 0.3358], ["O", "4i", 0.2726, 0, 0.5761], ["At", "4i", 0.0487, 0, 0.3298], ["At", "4i", 0.3411, 0, 0.2939], ["At", "4i", 0.3719, 0, 0.919]]}}, "values": {"formation_energy_eV_per_atom": -1.693, "energy_above_hull_meV_per_atom": 0, "band_gap_eV": 0.77, "gap_is_direct": true, "least_direct_gap_eV": 0.77, "density_g_per_cm3": 7.96, "volume_Å3_per_atom": 36.57, "magnetic_order": "none", "formation_energy_with_spin_orbit_eV_per_atom": -1.661, "band_gap_with_spin_orbit_eV": 0.36, "least_direct_gap_with_spin_orbit_eV": 0.36, "dimensions_of_bonding": 1, "is_polar": false, "nearest_neighbours_Å": {"Pa–O": 2.22, "Pa–At": 3.0}, "neighbours": {"Pa": "3 O (2 at 2.22 and 1 at 2.27 Å) and 4 At (1 at 3.00, 1 at 3.01 and 2 at 3.25 Å) [PaO₃At₄ pentagonal bipyramid]", "O": "3 Pa (2 at 2.22 and 1 at 2.27 Å)", "At1": "1 Pa at 3.01 Å", "At2": "1 Pa at 3.00 Å", "At3": "2 Pa at 3.25 Å (79° apart)"}, "shortest_distances_of_other_pairs_Å": {"Pa–Pa": 3.72}, "lowest_mixture_of_other_formulas": [{"formula": "PaAt5", "space_group": "C2/m", "share_of_atoms": 0.72, "formation_energy_eV_per_atom": -0.76, "structure_is_by_analogy": true}, {"formula": "Pa2O5", "space_group": "R-3m", "share_of_atoms": 0.28, "formation_energy_eV_per_atom": -3.888, "structure_is_from": "our own calculations"}], "energy_above_that_mixture_meV_per_atom": -57}, "notes_on_the_results": {"notes": ["DFT reaches this structure both by itself and after a learned potential has taken the relaxation's first steps. No distortion of lower symmetry was looked for, except any that an order of spins or orbitals brings, so the crystal may be unstable against one.", "Through its 3 O, Pa shares edges with 2 Pa, and corners with 2 Pa (Pa–O–Pa 136°). That count leaves out At.", "The strongest bonds, judged by their lengths, form chains, and the shortest contact between those is At–At at 4.01 Å.", "The formation energy is relative to tetragonal Pa, O₂ molecules and solid At₂ (a calculated form, as the solid has never been made).", "Astatine and protactinium have no stable isotopes, so this crystal is radioactive.", "No moments survive from a start with parallel spins.", "The band gap is direct, at Γ.", "At its size, the gap in r²SCAN+rVV10 is typically 20 to 40% too narrow, by our tests, and can be under half the real one."]}, "run_times": {"relaxation_and_ground_state": ["The learned potential PET-MAD, first guess at the structure, which DFT may not use (10 atoms): 19 s on 4 vCPUs (AMD EPYC).", "r²SCAN+rVV10 single point, 3 runs (10 atoms): from 69 s (40 k-points) to 2.0 min (36 k-points, spin-polarised) on 4 vCPUs (Intel Xeon), summing to 5.2 min.", "r²SCAN+rVV10 single point, 2 runs (10 atoms, 160 k-points): 38 to 56 s each on 16 vCPUs (Intel Xeon).", "r²SCAN+rVV10 relaxation, unconverged (10 atoms, 60 k-points, 31 steps): 7.3 min on 16 vCPUs (Intel Xeon).", "r²SCAN+rVV10 relaxation, 4 runs (10 atoms): from 48 s (60 k-points, 2 steps) to 2.1 min (36 k-points, 8 steps) on 16 vCPUs (Intel Xeon), summing to 5.6 min.", "r²SCAN+rVV10 single point with band energies, 2 runs (10 atoms, 64 k-points): 24 s (bands at 19 k-points) and 39 s (bands at 96 k-points) on 16 vCPUs (Intel Xeon).", "r²SCAN+rVV10+SOC single point with band energies, 2 runs (10 atoms, 40 k-points): 2.0 min (bands at 9 k-points) and 27 min (with a search for the band edges over many further k-points) on 16 vCPUs (Intel Xeon).", "Together these used 12 vCPU-hours."]}}